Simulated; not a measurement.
{"formula": "Cs5RbBi2", "space_group": "P-6m2", "property": "relaxed structure and formation energy", "method": {"name": "r²SCAN+rVV10", "program": "dft"}, "notes": ["A learned potential took the relaxation's first steps, and DFT finished it. No distortion of lower symmetry was looked for, except any that an order of spins or orbitals brings, so the crystal may be unstable against one.", "The hull is built from a list of measured and predicted phases of these elements, in the same method. Most of those were relaxed by a learned potential and then loosely by DFT, which in a few left the potential's cell as it was.", "Without spin–orbit coupling, which lowers free atoms of Tl, Pb, Bi and Po, the cohesive energy is too high.", "A label such as Cs1 counts that element's sites, in the structure's order.", "The formation energy is relative to bcc Cs, bcc Rb and rhombohedral Bi.", "Our list of phases has no other structure of this formula, so none was compared.", "Without spin–orbit coupling, the gap in r²SCAN+rVV10 of a compound of Pb, Bi or Po can be far wider than the real one, as it is in PbTe and Bi₂Te₃."], "caution": "Some of these results are doubtful; see the notes after them.", "values": {"formation_energy_eV_per_atom": -0.514, "energy_above_hull_meV_per_atom": 21, "cohesive_energy_eV_per_atom": 1.74, "band_gap_eV": 0.1, "gap_is_direct": false, "least_direct_gap_eV": 0.36, "density_g_per_cm3": 4.39, "volume_Å3_per_atom": 55.21, "magnetic_order": "none", "formation_energy_with_spin_orbit_eV_per_atom": -0.513, "band_gap_with_spin_orbit_eV": 0.0, "states_at_fermi_level_with_spin_orbit_per_eV_per_atom": null, "dimensions_of_bonding": 3, "is_polar": false, "nearest_neighbours_Å": {"Cs–Bi": 3.79, "Rb–Bi": 3.79, "Cs–Cs": 3.91}, "neighbours": {"Cs1": "3 Bi at 3.79 Å and 6 Cs at 4.26 Å", "Cs2": "4 Cs (1 at 3.94 and 3 at 4.28 Å), 4 Bi (1 at 3.95 and 3 at 4.27 Å) and 3 Rb at 4.27 Å", "Cs3": "7 Cs (1 at 3.91, 3 at 4.26 and 3 at 4.28 Å) and 4 Bi (1 at 3.96 and 3 at 4.26 Å)", "Rb": "3 Bi at 3.79 Å and 6 Cs at 4.27 Å", "Bi1": "11 Cs (3 at 3.79, 2 at 3.95 and 6 at 4.26 Å)", "Bi2": "3 Rb at 3.79 Å and 8 Cs (2 at 3.96 and 6 at 4.27 Å)"}, "lowest_mixture_of_other_formulas": [{"formula": "Cs3Bi", "space_group": "Fm-3m", "share_of_atoms": 0.75, "formation_energy_eV_per_atom": -0.538, "structure_is_from": "the Materials Project"}, {"formula": "CsRb2Bi", "space_group": "Fm-3m", "share_of_atoms": 0.25, "formation_energy_eV_per_atom": -0.526, "structure_is_from": "the Materials Project"}], "energy_above_that_mixture_meV_per_atom": 21}, "structure": {"cell": {"a": 6.565, "c": 11.833}, "sites": [["Cs", "1a", 0, 0, 0], ["Cs", "2h", "1/3", "2/3", 0.3336], ["Cs", "2i", "2/3", "1/3", 0.1651], ["Rb", "1b", 0, 0, 0.5], ["Bi", "1c", "1/3", "2/3", 0], ["Bi", "1f", "2/3", "1/3", 0.5]], "relaxed_in": "r²SCAN+rVV10", "before_relaxation": {"source": "a calculated one from the Open Quantum Materials Database", "space_group": "P-6m2", "cell": {"a": 6.637, "c": 12.069}, "sites": [["Cs", "1a", 0, 0, 0], ["Cs", "2h", "1/3", "2/3", 0.3331], ["Cs", "2i", "2/3", "1/3", 0.1663], ["Rb", "1b", 0, 0, 0.5], ["Bi", "1c", "1/3", "2/3", 0], ["Bi", "1f", "2/3", "1/3", 0.5]]}}, "notes_on_the_results": {"notes": ["The values with spin–orbit coupling rest on a further run, with no atom moved. All the others leave it out. Its states at the Fermi level have no value with spin–orbit coupling, since the mesh of k-points doesn't resolve so few.", "With a gap as narrow as this crystal's, r²SCAN+rVV10 can put the wrong valley lowest, as it does in Ge.", "The relaxed crystal is itself among the listed phases, one from OQMD.", "No moments survive from a start with parallel spins.", "The band gap is indirect, from M to Γ. The least direct gap lies at Γ.", "With spin–orbit coupling it has no gap, as the valence and conduction bands overlap by at least 0.15 eV."], "on_the_method": {"known_error": "On compounds with a large volume per atom in our tests, it missed measured formation enthalpies by 0.06 eV per atom and volumes by 1.7% on average. Its competing phases and elements may have used any of our builds. Put on one zero, their energies agreed within 0.13 meV per atom in nine of ten, but about one magnetic run in fifty ended in another state."}}, "run_times": {"relaxation_and_ground_state": ["The learned potential PET-MAD, first guess at the structure, which DFT may not use (8 atoms): 10 s on 4 vCPUs (AMD EPYC).", "r²SCAN+rVV10 single point, 4 runs (8 atoms): from 8 s (48 k-points, light settings) to 26 s (48 k-points, spin-polarised, light settings) on 4 vCPUs, summing to 81 s.", "r²SCAN+rVV10 relaxation, 3 runs (8 atoms): from 7 s (144 k-points, 2 steps) to 20 s (108 k-points, 5 steps) on 16 vCPUs, summing to 39 s.", "r²SCAN+rVV10 single point with band energies (8 atoms, 144 k-points, bands at 64 k-points): 8 s on 16 vCPUs (AMD EPYC).", "r²SCAN+rVV10 single point with band energies (8 atoms, 144 k-points, bands at 17 k-points): 40 s on 4 vCPUs (Intel Xeon).", "r²SCAN+rVV10+SOC single point with band energies (8 atoms, 75 k-points, bands at 10 k-points): 33 s on 16 vCPUs (Intel Xeon).", "r²SCAN+rVV10+SOC single point with density of states (8 atoms, 75 k-points, 600-point k-mesh for the density of states): 70 s on 16 vCPUs (Intel Xeon).", "Together these used 49 vCPU-minutes."]}}